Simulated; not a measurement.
{"formula": "Ca8ZnSn2", "space_group": "C2/m", "property": "orbital make-up of the electronic states", "method": {"name": "r²SCAN, with Löwdin's projections of the states", "program": "our DFT code", "known_error": "In our tests on 61 crystals, our DFT code and VASP agreed within 0.05 eV on a centre and 1 point on a share nine times in ten, but another choice of orbitals often changes a share by 10 to 60% of itself, and typically moves a centre by 0.1 eV, or by 0.3 for an early metal's d and 0.7 for a metal's p."}, "notes": ["Our DFT code projects the states on free atoms' orbitals, made orthogonal by Löwdin's method, and our own script averages over energy, so counts and shares are approximate.", "A shell's centre is the mean energy of the middle 80% of its filled states, over all its element's atoms, and its marks are the means around their 10% and 90% points. Its count includes its share of the bonds, so a formally empty shell has one too.", "In our tests against measurement (in arXiv:1505.05245 and arXiv:2007.11150), r²SCAN put the d states of Zn and Cd 1.6 to 3.2 eV too high.", "Energies are from the Fermi level, and states are counted down to −17 eV. A shell may have gaps between its marks, so its centre is a mean and needn't be a level. Weight in a distant band can pull a mark far out, and the centre too.", "Densities of states are of both spins, and are converged to about 5%, except beside narrow peaks and in dips. Those at the Fermi level are averaged over about 0.1 eV, so beside a steep edge they take in its tail.", "The rest of the states lies in shells that aren't named, such as most elements' outer s, or in no orbital, as between the atoms. Most metals' empty p shells aren't projected on, so their neighbours' counts and shares take in part of that weight.", "The empty d shell of Ca is projected on for the shares, and not for the counts.", "The d shell of Ca is wide enough to take in part of the neighbours' states, so its weight at the Fermi level can be too high.", "These states are calculated without spin–orbit coupling, which would split Sn 5p.", "The remaining notes are on the crystal's structure and ground state.", "r²SCAN can give a metal moments that are too large, or that the real one lacks, and can choose the wrong order."], "caution": "The crystal's structure or ground state is in some doubt; see the notes after the results.", "values": {"filled_shells": {"Zn 3d": {"electrons_per_atom": 10.0, "centre_eV": -7.1, "lower_mark_eV": -7.1, "upper_mark_eV": -7.1}, "Sn 5s": {"electrons_per_atom": 1.7, "centre_eV": -7.45, "lower_mark_eV": -7.8, "upper_mark_eV": -5.2}, "Sn 5p": {"electrons_per_atom": 4.5, "centre_eV": -2.0, "lower_mark_eV": -3.1, "upper_mark_eV": -1.0}}, "states_at_the_fermi_level_per_eV_per_atom": 0.4, "mean_states_per_eV_per_atom_in_ranges_from_the_fermi_level": {"−1.5 to 0 eV": 0.51, "−0.3 to 0 eV": 0.4, "0 to 0.3 eV": 0.61, "0 to 1.5 eV": 0.98}, "shares_at_the_fermi_level_percent": {"Ca 3d": 66, "Sn 5p": 6, "the rest": 28}, "states_at_the_fermi_level_per_eV_per_atom_of_its_element": {"Ca 3d": 0.36, "Zn 3d": 0.007, "Sn 5s": 0.006, "Sn 5p": 0.12}}, "structure": {"cell": {"a": 19.348, "b": 5.286, "c": 7.322, "beta": 106.78}, "sites": [["Ca", "4i", 0.0942, 0, 0.4378], ["Ca", "4i", 0.1559, 0, 0.9535], ["Ca", "4i", 0.2927, 0, 0.7035], ["Ca", "4i", 0.4728, 0, 0.2099], ["Zn", "2a", 0, 0, 0], ["Sn", "4i", 0.3124, 0, 0.2864]], "relaxed_in": "r²SCAN", "starting_structure": "a calculated one from the Alexandria database"}, "ground_state": {"method": "r²SCAN", "program": "our DFT code", "energy_above_hull_meV_per_atom": 42, "magnetic_order": "ferromagnetic", "kind_of_order_is_decided_in_this_method": false}, "notes_on_the_results": {"notes": ["Within 1.5 eV of the Fermi level the density of states, per eV and atom and averaged over about 0.1 eV, is highest (1.29) at +1.30 eV. Within 1.5 eV of the Fermi level it is lowest (0.35) at −1.40 eV.", "The remaining notes are on the crystal's structure and ground state.", "The magnetic order is undecided, since the lowest states are too close to rank with confidence."]}, "run_times": {"this_property": ["Our DFT code, r²SCAN single point with density of states, 6 runs (11 atoms, 1,690-point k-mesh for the density of states, spin-polarised): from 2.9 min (245 k-points) to 8.6 min (968 k-points) on 16 vCPUs (AMD EPYC), summing to 36 min.", "Of these, the runs added for the analysis of the shells (methods run: r²SCAN) used 4.9 vCPU-hours.", "Of these, the runs added for the analysis of the Fermi level (methods run: r²SCAN) used 4.7 vCPU-hours.", "A calculation may also rest on runs that weren't added for it."]}}